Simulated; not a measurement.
{"formula": "Cu6Sn5", "space_group": "C2/c", "property": "a calculation that gave no result", "of": {"calculation": "the vibrations' shifts with pressure"}, "method": {"name": "the vibrations' shifts with pressure, for the crystal as relaxed in r²SCAN", "program": "dft"}, "notes": ["The remaining notes are on the crystal's structure and ground state.", "r²SCAN puts grey tin, the reference for Sn, about 0.1 eV per atom too far below white tin, the metal (against the real difference in Mehl et al., arXiv:2010.07168). So a metal's formation energy can be about 0.1 eV too high for each Sn atom, as our fit to measured intermetallics also finds, with a wide scatter. That changes its energy above the hull only where elemental Sn is a competing phase."], "structure": {"cell": {"a": 10.985, "b": 7.276, "c": 9.831, "beta": 98.58}, "sites": [["Cu", "4a", 0, 0, 0], ["Cu", "4e", 0, 0.1613, 0.25], ["Cu", "8f", 0.1013, 0.4749, 0.2034], ["Cu", "8f", 0.1938, 0.0047, 0.8914], ["Sn", "4e", 0, 0.801, 0.25], ["Sn", "8f", 0.1081, 0.3373, 0.4706], ["Sn", "8f", 0.2137, 0.1556, 0.1429]], "relaxed_in": "r²SCAN", "starting_structure": "a measured one from the Crystallography Open Database"}, "ground_state": {"method": "r²SCAN", "program": "dft", "energy_above_hull_meV_per_atom": 19, "magnetic_order": "none"}, "notes_on_the_results": {"notes": ["It was stopped before it finished."]}, "run_times": {"this_calculation": ["r²SCAN relaxation in a fixed cell, 7 runs (22 atoms, 256 k-points): from 70 s (1 step) to 5.4 min (4 steps) on 16 vCPUs, summing to 20 min.", "r²SCAN DFPT Γ-point phonons with their ground state, unfinished (22 atoms, 256 k-points): 5.0 h on 16 vCPUs (AMD EPYC).", "Together these used 85 vCPU-hours."]}}